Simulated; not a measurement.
{"film": "amorphous In–Ga oxide (In:Ga = 1:2)", "defect": "an oxygen vacancy", "series": "Oxygen vacancies in amorphous In–Ga oxide (In:Ga = 1:2), from site to site", "method": "Plane-wave PAW DFT in our DFT code, at the one k-point (¼, ¼, ¼) and at the film's own fixed lattice. r²SCAN found the structures, with the middle of a smooth cutoff at 330 eV in the searches and then at 540 eV. HSE06, DD-PBE0 and HISS are single points at those structures, at 510 eV. DD-PBE0 has 1/ε∞ = 0.284 of exact exchange, by the film's calculated ε∞, and HISS is a double range-separated hybrid. An even number of electrons was relaxed without spin, and then tested for a lower magnetic state in r²SCAN, but in the hybrids only at saddles with a narrow gap. \"HSE06, relaxed\" is no single point, but has each structure converged again in HSE06. At each charge DFT relaxed starting structures about the site, and for a full shell that stayed there a learned potential proposed more. The lowest form at the site was taken, which needn't be the lowest in the cell. Where hops were searched, it then settled, step by step, into any lower minimum that it reaches with its electrons kept, either over less than 0.2 eV or, if that minimum is no hop away, by a way no higher than its lowest hop. Values are for the settled form unless they say otherwise. A vacancy lies at that O site of the perfect film which is left over when all O are matched to those by the least movement, so it can move while trapped electrons stay on some of the same metals. An ionised one often settles at another site, and its main level then includes that move. Annealing, which wasn't done, would let an ionised one find lower sites and the glass close up further about it, and so raise its levels. A formation energy has the Fermi level at the conduction edge, counts O from ½O₂ and H from ½H₂ at rest, and has Kumagai and Oba's correction for a charge's images. A level (q/q′) is the Fermi level at which those charges tie. Levels are counted from the same method's conduction edge in the perfect cell, with its atoms at rest, so a negative one is in the gap and a positive one in the band. That edge is at Γ, from a 2×2×2 mesh. Electrons that spread over more than a quarter of the atoms are the band's, and give no value. Atoms' shares and charges, lengths and harmonic wavenumbers are r²SCAN's. A free energy adds the ideal gas and three modes for each atom that comes or goes, and no other change in the film's vibrations or edges. To see whether the glass itself had relaxed, each full shell's form was undone, with any missing O put back in the best of up to 25 holes. A form one hop away wasn't, and may include such a gain. It's the end of one of the lowest few hops, and others may end lower. In, Ga and Zn count as bonded to O within 2.65, 2.35 and 2.5 Å, and to H within 2.45, 2.2 and 2.25. A bond to O is broken or made if it passes that by 0.15 Å on both sides. Coordinates are in Å from the O, the vacant site, the H or the middle of two H.", "film's_making": "The film is modelled by 8 cubic, periodic and stoichiometric cells of 180 atoms, with no surface and no hydrogen of their own. A learned potential cooled each from a melt, at 10 K/ps from 1,900 to 700 K, at no pressure. r²SCAN relaxed the cells to zero pressure, though a cube keeps a shear stress of about 1 GPa, and aged them: it put a vacancy (neutral, and +2) or a proton at each O, or a hydride beside each metal atom, relaxed, undid that and relaxed again, and kept any form that was over 0.04 eV lower with no O–O or metal–metal bond. A wider search can still find lower ones. A sputtered or ALD film isn't made so, and its structure may differ.", "known_errors": "At 34 sites r²SCAN's search was repeated with twice the effort and another seed. Of their 60 forms, 49 kept their energy within 0.05 eV. Seven came out lower, by up to 0.4 eV (about 30% of r²SCAN's gap), and four higher, by up to 0.75. Forms in five compositions were relaxed again in cells eight times as large, in r²SCAN at the lower cutoff and with no new search. Some bare vacancies then gave their electrons to the band, and fell by 0.4 to 1.5 eV (30% of r²SCAN's gap or more), so the small cell can hold forms that a film wouldn't. They were all three neutral ones whose filled level lay within 0.3 eV of the conduction edge, three of 13 from there to 0.7, and seven of nine at +1 within 0.6, but none of 13 deeper forms. With electrons kept at the defect, 39 levels moved by 0.05 eV (root mean square; 4% of that gap), and 81 formation energies by 0.06, but 20 others, in which more than five atoms move over 0.5 Å, by 0.18 (15%). At the same structures, 16 r²SCAN levels differed in VASP by 0.04 eV, and 40 formation energies by 0.07 (root mean squares; 3 and 5% of the gap). From each method's conduction edge, 29 levels lay on average 0.57 eV higher in r²SCAN than in the RPA with G₀W₀'s edge, and 0.40 higher in HSE06 (19 and 14% of G₀W₀'s gap). DD-PBE0's and HISS's differed from the RPA's by 2 and 5% of it (root mean squares), though their gaps are 17% wider. Where the ionised vacancy barely stays at its site, how far it settles depends on the search. ", "lab_check": "We found no measured thermodynamic level or formation energy of this defect in an amorphous film, so those and their trends with composition are unchecked. In crystalline ZnO, each method makes the vacancy deep, with no stable +1 charge, as is observed. Its filled level's depth there was 32% (1.0 eV) less than its absorption peak's energy in HSE06, which misses our bar of 0.8 eV, and 9 to 11% less in DD-PBE0 and HISS. With no bar set, 53 neutral vacancies' filled levels in amorphous InGaZnO₄ were compared with the mean optical depths of states in two sorts of transistor, which were put down to vacancies only by comparison with DFT. On average HSE06's were 17 and 31% too shallow, DD-PBE0's 36 and 13% too deep, and HISS's within 15%. HSE06's gap of amorphous InGaZnO₄ is 21% under measured ones, and DD-PBE0's and HISS's are 8 to 9% over.", "cell": {"atoms": "In24 Ga48 O108", "side_Å": 13.1, "film's_density_g/cm³": 5.82}, "site": "cell 4, site 100 (In2Ga), an O that was chosen at random, apart from its cell's others", "that_O_in_the_perfect_film": {"its_metals_(and_how_many_O_each_has)": "Ga at 1.83 Å (4 O), In at 2.10 Å (5 O), In at 2.26 Å (5 O)", "Bader_charge_e": -1.29, "electron's_potential_energy_over_the_mean_at_O_eV": -0.1, "atoms_within_3.5_Å_xyz": "O 0.00 0.00 0.00; Ga 0.81 0.24 -1.63; In 0.24 -1.95 0.76; In -1.53 1.27 1.07; O -2.89 -0.30 0.76; O 2.65 0.75 -1.45; O -0.27 2.04 2.44; O 0.94 -1.12 -2.85; O 0.27 1.28 -3.07; O 0.53 -3.30 -0.80; O -1.89 -2.89 0.22; O -2.10 -1.86 -2.04; O -0.67 -2.24 2.60"}, "cell's_gap_eV": {"r²SCAN": 1.86, "HSE06": 2.96, "DD-PBE0": 4.0, "HISS": 3.95, "HSE06, relaxed": 3.01}, "calculated_static_permittivity_in_the_correction": 12.8, "charges": [{"charge": "+2", "starting_structures": "29, of which 8 went to another place or bonding", "has_settled_at_another_O_site": {"its_metals_(and_how_many_O_each_has)": "Ga at 1.79 Å (4 O), Ga at 1.87 Å (4 O), Ga at 2.08 Å (5 O)", "Bader_charge_e": -1.35, "electron's_potential_energy_over_the_mean_at_O_eV": 0.55}, "from_the_chosen_site_Å": 6.45, "film's_change": {"furthest_move": "O by 3.30 Å", "move_over_0.5_Å": "10 O and 2 Ga", "bonds_broken": "1 In–O and 11 Ga–O", "bonds_made": "4 In–O and 6 Ga–O"}, "atoms_within_3.5_Å_xyz": "O 1.37 -1.58 0.54; Ga -0.34 -2.26 0.19; O -1.04 -1.46 -1.44; Ga 1.39 -0.26 1.83; Ga -1.73 0.74 -1.78; O 2.15 1.16 0.88; O -0.12 0.45 2.57; O -1.25 2.27 -0.84; O -1.46 -1.88 1.56; O -2.46 0.99 1.30; O -0.09 0.80 -2.87; Ga -1.67 2.61 1.08; Ga -1.98 -0.29 2.65; Ga 1.63 2.94 0.74; Ga 3.34 0.78 -0.45", "of_which_the_images'_correction_in_r²SCAN_eV": 0.36, "formation_energy_at_the_chosen_site,_before_it_settles_eV": {"r²SCAN": 4.82, "HSE06": 5.15, "DD-PBE0": 6.12, "HISS": 6.39, "HSE06, relaxed": 5.2}}, {"charge": "+1", "starting_structures": "4, of which 2 gave electrons to the conduction band", "trapped_electrons": {"of_the_highest_filled_level": "Ga with 3 O has 27% (and gains 0.46 e), In with 4 O has 17% (and gains 0.26 e)"}, "film's_change": {"furthest_move": "O by 0.99 Å", "move_over_0.5_Å": "2 O", "bonds_broken": "1 Ga–O"}, "trapped_electrons'_Kohn–Sham_level_eV": {"r²SCAN": -1.51, "HSE06": -2.16, "DD-PBE0": -3.11, "HISS": -2.86, "HSE06, relaxed": -2.12}, "of_which_the_images'_correction_in_r²SCAN_eV": 0.11}, {"charge": "0", "starting_structures": "27", "trapped_electrons": {"of_the_highest_filled_level": "In with 3 O has 19% (and gains 0.63 e), Ga with 3 O has 17% (and gains 0.58 e)", "closest_of_those_metals": "In–Ga at 2.74 Å, against 3.29 in the perfect film"}, "film's_change": {"furthest_move": "In by 0.49 Å", "bonds_broken": "1 In–O"}, "atoms_within_3.5_Å_xyz": "In 0.53 -1.59 0.59; Ga 0.88 0.06 -1.57; In -1.72 1.39 1.23; O -0.14 1.72 2.36; O -2.89 -0.26 0.75; O 2.71 0.71 -1.45; O 0.28 1.19 -2.96; O -0.53 -2.12 2.37; O 1.08 -1.17 -2.93; O 0.46 -3.29 -0.74; O -2.09 -1.77 -2.04", "trapped_electrons'_Kohn–Sham_level_eV": {"r²SCAN": -1.67, "HSE06": -2.39, "DD-PBE0": -3.34, "HISS": -3.07, "HSE06, relaxed": -2.4}, "a_lower_form_one_hop_away": {"hop": "the vacancy moves", "barrier_in_r²SCAN_eV": 0.9}}], "levels_with_every_charge_at_the_chosen_site_eV": {"(+2/0)": {"r²SCAN": -0.52, "HSE06": -0.79, "DD-PBE0": -1.25, "HISS": -1.24, "HSE06, relaxed": -0.82}, "(+2/+1)": {"r²SCAN": 0.11, "HSE06": -0.13, "HISS": -0.63, "HSE06, relaxed": -0.15}, "(+1/0)": {"r²SCAN": -1.15, "HSE06": -1.45, "DD-PBE0": -1.89, "HISS": -1.85, "HSE06, relaxed": -1.48}}, "correlation_energy_U_there,_the_second_electron's_level_less_the_first's_eV": {"r²SCAN": -1.26, "HSE06": -1.32, "DD-PBE0": -1.28, "HISS": -1.22, "HSE06, relaxed": -1.33}, "note_on_the_runs": "A run of rough relaxations has up to four, with the time of all and the steps of the longest.", "run_times": ["rough r²SCAN relaxations of a search, in our DFT code, 23 runs (179 to 180 atoms): 69 to 570 s each on 8 vCPUs (AMD EPYC, Intel Xeon).", "relaxations with a learned potential, and not DFT, 2 runs (179 atoms): 6 to 8 s each on one shared H100.", "rough r²SCAN relaxations of a search, in our DFT code, 18 runs (179 to 180 atoms): 161 to 2,506 s each on 4 vCPUs (AMD EPYC, Intel Xeon).", "r²SCAN relaxation and single point, in our DFT code, 5 runs (179 to 180 atoms): 258 to 503 s each on 8 vCPUs (AMD EPYC, AMD EPYC 9755, Intel Xeon).", "single points in HSE06, DD-PBE0, HISS, with the search for lower states, in our DFT code, 4 runs (179 atoms): 42 to 145 s each on one H100.", "HSE06 relaxation and single point, in our DFT code, 4 runs (179 atoms): 29 to 73 s each on one H100.", "the molecule O₂ in each method, in our DFT code (2 atoms): 44 s on one H200.", "r²SCAN force constants by finite differences, in our DFT code (180 atoms): 184 s on 8 vCPUs (AMD EPYC).", "rough r²SCAN relaxations of a search, in our DFT code (180 atoms): 8 s on one H200.", "r²SCAN relaxation and single point, in our DFT code (180 atoms): 12 s on one H200.", "single points in HSE06, DD-PBE0, HISS, with the search for lower states, in our DFT code (180 atoms): 38 s on one H200.", "HSE06 relaxation and single point, in our DFT code (180 atoms): 19 s on one H200.", "single points in r²SCAN, HSE06, DD-PBE0, HISS, with the search for lower states, in our DFT code (180 atoms): 125 s on one H200.", "single points in HSE06, with the search for lower states, in our DFT code (180 atoms): 38 s on one H200."]}